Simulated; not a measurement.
{"formula": "Mn3Ga", "space_group": "Fm-3m", "property": "Bader charges", "method": {"name": "r²SCAN, with Bader's analysis of the density", "program": "our DFT code", "known_error": "In our tests on over 100 crystals, our DFT code's and VASP's mean charges of an element differed by 0.01 e in the median, and by about 0.3 e at most, in perchlorates, where our DFT code's match a calculation with all the electrons."}, "notes": ["Sites are numbered by element in the order of the structure's list, and are given only where an element's atoms differ by 0.05 e or more.", "A Bader charge is not an oxidation state: in a salt it's usually smaller, and in an alloy it also counts how the atoms share the space.", "Our own script averages the atoms' charges, and gives any maximum of the density on a bond between two like atoms of a non-metal or metalloid to those atoms.", "Electrons between the atoms, as in an electride, count as an atom's unless the density has a maximum there.", "The remaining notes are on the crystal's structure and ground state.", "r²SCAN can give a metal moments that are too large, or that the real one lacks, and can choose the wrong order.", "r²SCAN's large moments on Mn made several metals' volumes over 5% too large in our tests."], "caution": "The crystal's structure or ground state is in some doubt; see the notes after the results.", "values": {"mean_charges_e": {"Mn": 0.22, "Ga": -0.66}, "charges_of_unlike_sites_e": {"Mn1": 0.11, "Mn2": 0.27}, "mean_basin_volumes_Å3": {"Mn": 13.7, "Ga": 17.3}}, "structure": {"cell": {"a": 6.157}, "sites": [["Mn", "4a", 0, 0, 0], ["Mn", "8c", 0.25, 0.25, 0.25], ["Ga", "4b", 0.5, 0.5, 0.5]], "relaxed_in": "r²SCAN", "starting_structure": "a calculated one from the Materials Project"}, "ground_state": {"method": "r²SCAN", "program": "our DFT code", "energy_above_hull_meV_per_atom": 15, "magnetic_order": "ferrimagnetic"}, "notes_on_the_results": {"notes": ["The remaining notes are on the crystal's structure and ground state.", "The crystal lies 15 meV per atom above another structure of this formula, one from the Materials Project in space group I4/mmm."]}, "run_times": {"this_property": ["Our DFT code, r²SCAN single point with Bader charges (4 atoms, 15×15×15 k-mesh, spin-polarised): 27 s on 4 vCPUs (AMD EPYC)."]}}